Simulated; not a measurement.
{"formula": "RhBrCl2", "space_group": "C2/m", "property": "refractive index and optical absorption", "method": {"name": "r²SCAN+rVV10 by independent particles, moved to HSE06's gap, without excitons, local fields, phonons or spin–orbit coupling", "program": "dft", "known_error": "In our tests on 54 crystals with direct gaps over 1.2 eV, it missed the refractive index measured below the gap by 3% on average, while Abbe numbers were about a quarter too high, and absorption near the edge was often only half the measured."}, "notes": ["Local fields would lower the index and the absorption most for light polarised perpendicular to its layers. In our tests on four layered semiconductors, that index less the one within the layers was 0.2 to 0.6 too high, so a large birefringence may be half the real one, and a small one many times too small or of the wrong sign.", "If this gap lies between the filled and the empty d levels of Rh, excitations within that shell can absorb light far below it.", "The onsets share the error of HSE06's gap. In our tests on 13 compounds of Ru, Rh or Os without moments, to which it gave under 2.3 eV, HSE06's gap was always wider than the measured one, by 0.35 eV on average.", "Coordinates of k are in the reciprocal axes of the conventional cell.", "The remaining notes are on the crystal's structure and ground state.", "In our tests on compounds of Rh, Ir, Pd, Pt or Au with oxygen or a halogen, the gap in r²SCAN+rVV10 was typically 30 to 50% narrower than HSE06's, which may itself be too wide."], "structure": {"cell": {"a": 6.004, "b": 10.67, "c": 6.044, "beta": 107.22}, "sites": [["Rh", "4g", 0, 0.1691, 0], ["Br", "4i", 0.2287, 0, 0.2425], ["Cl", "8j", 0.2451, 0.3232, 0.2282]], "relaxed_in": "r²SCAN+rVV10", "starting_structure": "a calculated one from the Open Quantum Materials Database"}, "values": {"refractive_index_at_long_wavelengths": 2.35, "electronic_permittivity": 5.51, "refractive_index_at_589_nm": 2.52, "refractive_index_at_589_nm_by_polarisation": {"along c": 2.35, "perpendicular to the bc plane": 2.56, "along b": 2.64}, "birefringence_at_long_wavelengths": 0.219, "birefringence_at_589_nm": 0.28, "abbe_number": 8.6, "onset_of_direct_absorption_at_1_per_μm_eV": 2.96, "onset_above_band_gap_eV": 0.28, "onset_of_direct_absorption_at_10_per_μm_eV": 3.08, "direct_absorption_at_589_nm_per_μm": 0, "efficiency_of_an_ideal_solar_cell_0.5_μm_thick_by_direct_absorption_percent": 4.7}, "ground_state": {"method": "r²SCAN+rVV10", "program": "dft", "energy_above_hull_meV_per_atom": 1, "magnetic_order": "none"}, "notes_on_the_results": {"notes": ["Every transition is moved up by 1.18 eV, which makes the least direct gap 2.80 eV, as in HSE06. The band gap in HSE06 is 2.69 eV, and without phonons nothing is absorbed between the two.", "The transition across r²SCAN+rVV10's least direct gap, at the zone-boundary point k = (0, 1, 0), is forbidden or nearly so: its Kane energy 2|p|²/m is under 0.01 eV. The first transition at that point whose mean Kane energy is 1 eV or more lies 2.30 eV higher.", "The polarisations' onsets lie close together: their spread, from where one reaches 1 per μm to where all do, is 0.05 eV.", "Up to 10 eV, the mean ε₂, smoothed by 0.1 eV, has peaks of 5.1 at 3.6 eV, 8.3 at 5.0 eV and 3.2 at 7.2 eV.", "Sunlight (AM1.5G) offers 4.1 mA/cm² above the band gap of 2.69 eV, of which a film 500 nm thick on a mirror, with no reflection at its front, absorbs 2.1 by direct transitions. With only the radiative loss of a perfect absorber with that gap, a film's efficiency would be 4.7%."]}, "run_times": {"this_property": ["HSE06 single point with band energies (8 atoms, 4×4×4 k-mesh, bands at 2 k-points): 33 s on 16 vCPUs (Intel Xeon).", "r²SCAN+rVV10 single point with independent-particle optics (8 atoms, 96 k-points, 48-point k-mesh for the optics, 83 bands, k·p interpolation between the k-points): 64 s on 4 vCPUs (Intel Xeon).", "r²SCAN+rVV10 single point with independent-particle optics (8 atoms, 96 k-points, 1 k-point for the optics, 25 empty bands): 30 s on 4 vCPUs (Intel Xeon).", "Together these used 15 vCPU-minutes."]}}